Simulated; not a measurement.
{"series": "Exchange of H in ZnH2 with a co-reactant, in the gas", "what_changes": "the co-reactant", "about": "These values are gathered from the members' own records, and the series may have further members that aren't given here. A pair of members is compared in the methods that have both. The methods disagree on it if two put it in opposite orders, each by more than any stated margin, and it's otherwise too close to tell if one is within that margin. Signs are counted likewise. A percentage is null where the mean size is within the margin. Agreement between methods doesn't show that they're right.", "quantities": [{"quantity": "the reaction's enthalpy at 298 K, in kJ/mol", "methods_and_checks": ["Single points, in Gaussian bases, on PBE0-D3(BJ) structures, with shared vibrational and spin–orbit terms. CCSD(T) is in a triple-zeta basis, with MP2's correction to quadruple zeta. A member may never have been made. The check that follows covers only the members that are marked as within it. On 30 measured exchange enthalpies (nearly all the mean, per ligand, of replacing all of a centre's halides, methyls or hydrides with HF or water), ωB97M-V is off by a mean of 5 kJ/mol (11%), and passes the marks that were set beforehand."], "members": [{"member": "HF, which leaves F on the centre and gives H–H", "ωB97M-V": -71.6, "PBE0-D3(BJ)": -67.8, "r²SCAN-D4": -81.9, "ωB97M(2)": -74.1, "CCSD(T)": -73.3}, {"member": "NH3, which leaves NH2 on the centre and gives H–H", "ωB97M-V": -8.3, "PBE0-D3(BJ)": -7.3, "r²SCAN-D4": -15.6, "ωB97M(2)": -13.1, "CCSD(T)": -18.2}, {"member": "H2O, which leaves OH on the centre and gives H–H", "ωB97M-V": -34.2, "PBE0-D3(BJ)": -32.1, "r²SCAN-D4": -44.5, "ωB97M(2)": -39.7, "CCSD(T)": -41.7}, {"member": "H2S, which leaves SH on the centre and gives H–H", "ωB97M-V": -80.0, "PBE0-D3(BJ)": -83.9, "r²SCAN-D4": -88.5, "ωB97M(2)": -82.5, "CCSD(T)": -85.2}], "agreement": {"margin": 4.0, "all methods": {"on_each_member's_sign": {"agree": 4, "disagree": 0}, "on_each_pair's_order": {"agree": 6, "disagree": 0}}, "PBE0-D3(BJ) against ωB97M-V": {"on_each_member's_sign": {"agree": 4, "disagree": 0}, "on_each_pair's_order": {"agree": 6, "disagree": 0}, "mean_difference": 0.75, "mean_absolute_difference_as_percent_of_the_mean_size": 5.6, "mean_absolute_difference_in_changes_between_members_as_percent_of_their_mean_size": 9.6}, "r²SCAN-D4 against ωB97M-V": {"on_each_member's_sign": {"agree": 4, "disagree": 0}, "on_each_pair's_order": {"agree": 6, "disagree": 0}, "mean_difference": -9.1, "mean_absolute_difference_as_percent_of_the_mean_size": 18.8, "mean_absolute_difference_in_changes_between_members_as_percent_of_their_mean_size": 4.3}, "ωB97M(2) against ωB97M-V": {"on_each_member's_sign": {"agree": 4, "disagree": 0}, "on_each_pair's_order": {"agree": 6, "disagree": 0}, "mean_difference": -3.82, "mean_absolute_difference_as_percent_of_the_mean_size": 7.9, "mean_absolute_difference_in_changes_between_members_as_percent_of_their_mean_size": 4.5}, "CCSD(T) against ωB97M-V": {"on_each_member's_sign": {"agree": 4, "disagree": 0}, "on_each_pair's_order": {"agree": 6, "disagree": 0}, "mean_difference": -6.08, "mean_absolute_difference_as_percent_of_the_mean_size": 12.5, "mean_absolute_difference_in_changes_between_members_as_percent_of_their_mean_size": 10.7}}}, {"quantity": "the saddle point's enthalpy over the separate reactants at 298 K, in kJ/mol", "methods_and_checks": ["Single points, in Gaussian bases, on PBE0-D3(BJ) structures, with shared vibrational and spin–orbit terms. CCSD(T) is in a triple-zeta basis, with MP2's correction to quadruple zeta. A member may never have been made. The check that follows covers only the members that are marked as within it. A check on 9 measured activation energies (of β-hydride elimination from alkyls of B, Al and Ga, and of the decay of SiH4, Si2H6 and GeH4) missed its marks, as only 5 gave a saddle in PBE0. With ωB97M-V added for such saddles, 9 of the same cases give one, and ωB97M-V is off by a mean of 10 kJ/mol (6.3%), and most on Si2H6, whose saddle lies under its products. Its changes between like molecules are 83% off, and too few are clear for a verdict. Any complex of the two reactants isn't calculated here. Where a Lewis acid meets a base such as NH3 or H2O, the barrier from their complex can be higher by 100 kJ/mol or more."], "members": [{"member": "HF, which leaves F on the centre and gives H–H", "ωB97M-V": 32.2, "PBE0-D3(BJ)": 25.1, "r²SCAN-D4": 12.4, "ωB97M(2)": 33.7, "CCSD(T)": 31.8}, {"member": "NH3, which leaves NH2 on the centre and gives H–H", "ωB97M-V": 103.1, "PBE0-D3(BJ)": 89.0, "r²SCAN-D4": 82.7, "ωB97M(2)": 102.8, "CCSD(T)": 95.3}, {"member": "H2O, which leaves OH on the centre and gives H–H", "ωB97M-V": 70.6, "PBE0-D3(BJ)": 60.9, "r²SCAN-D4": 50.5, "ωB97M(2)": 70.0, "CCSD(T)": 65.0}, {"member": "H2S, which leaves SH on the centre and gives H–H", "ωB97M-V": 68.0, "PBE0-D3(BJ)": 45.1, "r²SCAN-D4": 37.9, "ωB97M(2)": 68.6, "CCSD(T)": 61.0}], "agreement": {"margin": 4.0, "all methods": {"on_each_member's_sign": {"agree": 4, "disagree": 0}, "on_each_pair's_order": {"agree": 5, "disagree": 0, "too_close_to_tell": 1}}, "PBE0-D3(BJ) against ωB97M-V": {"on_each_member's_sign": {"agree": 4, "disagree": 0}, "on_each_pair's_order": {"agree": 5, "disagree": 0, "too_close_to_tell": 1}, "mean_difference": -13.4, "mean_absolute_difference_as_percent_of_the_mean_size": 19.6, "mean_absolute_difference_in_changes_between_members_as_percent_of_their_mean_size": 24.1}, "r²SCAN-D4 against ωB97M-V": {"on_each_member's_sign": {"agree": 4, "disagree": 0}, "on_each_pair's_order": {"agree": 5, "disagree": 0, "too_close_to_tell": 1}, "mean_difference": -22.6, "mean_absolute_difference_as_percent_of_the_mean_size": 33.0, "mean_absolute_difference_in_changes_between_members_as_percent_of_their_mean_size": 14.5}, "ωB97M(2) against ωB97M-V": {"on_each_member's_sign": {"agree": 4, "disagree": 0}, "on_each_pair's_order": {"agree": 5, "disagree": 0, "too_close_to_tell": 1}, "mean_difference": 0.3, "mean_absolute_difference_as_percent_of_the_mean_size": 1.1, "mean_absolute_difference_in_changes_between_members_as_percent_of_their_mean_size": 3.3}, "CCSD(T) against ωB97M-V": {"on_each_member's_sign": {"agree": 4, "disagree": 0}, "on_each_pair's_order": {"agree": 5, "disagree": 0, "too_close_to_tell": 1}, "mean_difference": -5.2, "mean_absolute_difference_as_percent_of_the_mean_size": 7.6, "mean_absolute_difference_in_changes_between_members_as_percent_of_their_mean_size": 11.0}}}]}